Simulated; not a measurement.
{"formula": "CaYPt2", "space_group": "Amm2", "property": "electric field gradients and quadrupole couplings", "method": {"name": "r²SCAN", "program": "dft", "known_error": "These runs use's own PAW data, which differ from the ground state's."}, "notes": ["The gradients are for atoms at rest. Vzz is the tensor's principal value of largest size. A coupling is the size of eQVzz/h, for the isotope's tabulated quadrupole moment Q (Stone, IAEA, INDC(NDS)-0833, 2021). A site's number counts its element's sites in the structure's order.", "Spin–orbit coupling is left out, which can move the gradients at and beside Pt. In our tests it moved some heavy elements' by next to nothing, and Bi's in Bi₂Se₃ by over half."], "caution": "Some of these results are doubtful; see the notes after them.", "values": {"sites": {"Ca": {"Vzz_1e21_V_per_m2": -0.2, "asymmetry": 0.87, "isotope": "43Ca", "quadrupole_coupling_size_MHz": 0.193, "highest_NQR_line_MHz": 0.038}, "Y": {"Vzz_1e21_V_per_m2": -2.0, "asymmetry": 0.33}, "Pt1": {"Vzz_1e21_V_per_m2": 17.1, "asymmetry": 0.38, "Vzz_axis": "along b"}, "Pt2": {"Vzz_1e21_V_per_m2": 13.0, "asymmetry": 0.62, "Vzz_axis": "along b"}}}, "structure": {"cell": {"a": 4.361, "b": 3.857, "c": 10.636}, "sites": [["Ca", "2a", 0, 0, 0], ["Y", "2b", 0.5, 0, 0.2817], ["Pt", "2a", 0, 0, 0.7249], ["Pt", "2b", 0.5, 0, 0.5605]], "relaxed_in": "r²SCAN", "starting_structure": "a calculated one from the Alexandria database"}, "ground_state": {"method": "r²SCAN", "program": "dft", "energy_above_hull_meV_per_atom": 20, "magnetic_order": "none"}, "notes_on_the_results": {"notes": ["By Löwdin's projections in the DFT code, Pt1's d orbitals hold 9.14 electrons, and dxy + dx²−y² − (dxz + dyz)/2 − dz² is −0.03, with z along the axis of Vzz; Pt2's d orbitals hold 9.18 electrons, and dxy + dx²−y² − (dxz + dyz)/2 − dz² is −0.05, with z along the axis of Vzz. These counts move charge from anions to cations, so they compare only between sites with like neighbours, and to about 0.03 electron. A positive imbalance makes Vzz more positive, but uneven p orbitals, which aren't counted, often outweigh it.", "The gradient at Pt1 and Pt2 is what is left of large parts that cancel.", "At Ca and Y, a coarser mesh of k-points may change the gradient by up to a quarter, or by 0.04 × 10²¹ V/m² where it is small.", "We haven't compared a gradient at Pt1 and Pt2 with measurement, so the known error doesn't cover it.", "Where the asymmetry is near 1, Vzz's sign and axis say little.", "The remaining notes are on the crystal's structure and ground state.", "The crystal lies 20 meV per atom above another structure of this formula, one built by analogy with a form of LuYPt₂, in space group Pmn2_1."]}, "run_times": {"this_property": ["r²SCAN single point with electric field gradients (4 atoms, 11,172 k-points): 3.7 min on 4 vCPUs (Intel Xeon).", "r²SCAN single point with electric field gradients on a coarser k-mesh as a check (4 atoms, 4,680 k-points): 2.8 min on 4 vCPUs (Intel Xeon).", "r²SCAN single point (4 atoms, 2,352 k-points): 75 s on 4 vCPUs (Intel Xeon).", "Together these used 31 vCPU-minutes."]}}